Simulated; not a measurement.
{"formula": "InAl3P4", "space_group": "P-43m", "property": "dielectric response", "method": {"name": "r²SCAN perturbation theory, at 0 K", "program": "dft", "known_error": "In our tests against measurements, in r²SCAN, electronic permittivities of main-group and closed-shell compounds were typically 4% too high (65 crystals), and static ones under 20 were 4% off (85, mostly measured at room temperature)."}, "notes": ["The indices and the reflectance, at normal incidence, hold well below the gap and above the vibrations, and the polarisability is by Clausius and Mossotti's relation.", "Tensors have x along a and y in the plane of a and b, and a Born tensor is that of the atom at its site's listed position, with a row for each direction of the field.", "The listed frequencies are harmonic, at Γ and transverse, with each degenerate set given once. Stability away from Γ wasn't calculated.", "The static permittivity is for a cell that keeps its shape, so it leaves out any part from a piezoelectric strain.", "The remaining notes are on the crystal's structure and ground state.", "The gap in r²SCAN is typically 20 to 30% too narrow, by our tests."], "caution": "Some of these results are doubtful; see the notes after them.", "values": {"static_permittivity": 10.2, "electronic_permittivity": 7.85, "ionic_permittivity": 2.36, "refractive_index": 2.8, "principal_refractive_indices": [2.802, 2.802, 2.802], "birefringence": 0.0, "reflectance_below_the_gap": 0.225, "electronic_polarisability_Å3_per_formula_unit": 28.8, "static_permittivity_tensor": [[10.2, 0, 0], [0, 10.2, 0], [0, 0, 10.2]], "electronic_permittivity_tensor": [[7.85, 0, 0], [0, 7.85, 0], [0, 0, 7.85]], "born_charges_e": [{"site": "In", "mean": 2.36}, {"site": "Al", "mean": 2.29, "tensor": [[2.35, 0, 0], [0, 2.26, 0], [0, 0, 2.26]]}, {"site": "P", "mean": -2.31, "tensor": [[-2.31, 0.04, 0.04], [0.04, -2.31, 0.04], [0.04, 0.04, -2.31]]}], "infrared_active_frequencies_cm-1": [102, 310, 404, 426], "permittivity_that_each_adds": [0.1, 0.39, 0.12, 1.75], "other_optical_frequencies_cm-1": [157, 351, 352, 393], "highest_polar_longitudinal_frequency_cm-1": 474}, "structure": {"cell": {"a": 5.58}, "sites": [["In", "1a", 0, 0, 0], ["Al", "3c", 0, 0.5, 0.5], ["P", "4e", 0.261, 0.261, 0.261]], "relaxed_in": "r²SCAN", "starting_structure": "an ordered model of a disordered alloy, made by putting other elements into a structure from the Materials Project or the Crystallography Open Database and relaxing it with the learned potential PET-OMat"}, "ground_state": {"method": "r²SCAN", "program": "dft", "energy_above_hull_meV_per_atom": 12, "magnetic_order": "none"}, "notes_on_the_results": {"notes": ["The k-mesh may be coarse for the vibrations. It wasn't refined further, since a small error in their forces would change the static permittivity by under 4%.", "Of the 2.36 that the ions add to the mean permittivity, 1.75 comes from the vibration at 426 cm⁻¹ (kinetic energy 53% Al and 47% P) and 0.39 from that at 310 cm⁻¹ (63% P, 20% In and 16% Al). The polar vibrations' mean frequency, weighted by what each adds and taken over inverse squares, is 395 cm⁻¹. That leaves out those under 310 cm⁻¹, which together add only 0.10.", "The lowest optical vibration's kinetic energy is 44% In, 31% P and 26% Al, and the highest one's 53% Al and 47% P."]}, "run_times": {"this_property": ["r²SCAN DFPT Γ-point phonons, permittivity and Born charges with their ground state (8 atoms, 5×5×5 k-mesh, 5×5×5 k-mesh for the density and further k-points of its own for the field's response): 13 s on 16 vCPUs (AMD EPYC)."]}}